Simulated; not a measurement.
{"subject": "AlSb with C on 1.56% of the Sb sites (2.7×10²⁰ cm⁻³)", "series": ["Dopants on 1.56% of the Sb sites of AlSb (2.7×10²⁰ cm⁻³)", "C on Sb in AlSb"], "host": {"name": "AlSb", "space_group": "F-43m", "conventional_vectors_ang": {"a": [6.158, 0.0, 0.0], "b": [0.0, 0.0, 6.158], "c": [0.0, -6.158, 0.0]}, "about": "Its lattice was relaxed beforehand in our DFT code, with r²SCAN+rVV10.", "conduction_edge_at": "0.88 of the way from Γ to X", "valence_edge_at": "Γ"}, "cell": {"about": "One neutral dopant in a periodic cell with the undoped lattice, so the dopants form an ordered array, all of them substitutional, with no pairs, clusters or compensating defects. It doesn't show whether so much can be dissolved, or how much of it would be active in a real sample. In particular, one neutral dopant can't form a negative DX centre by taking another's electron.", "formula": "Al64Sb63C", "nearest_dopants_apart_ang": 17.4, "vectors_ang": [[0.0, 12.316, 12.316], [12.316, 0.0, 12.316], [12.316, 12.316, 0.0]]}, "structure": {"method": "r²SCAN in VASP 6.6.1 (our patched build), on a k-mesh of 3×3×3, through Γ, with our own optimiser. PBEsol first relaxed 6 starts with no symmetry in a cell of 64 atoms: the dopant on its site, with its neighbours moved out or in, with a bond broken in either of two ways, and shaken. r²SCAN then relaxed the lowest few there, each with the symmetry that it nearly had, and the best once more with no symmetry and a bond stretched. The lowest, and up to three others that might be lower at this concentration, were then relaxed in this cell. A form with less symmetry is taken only if it's lower by about 0.03 eV. In r²SCAN, a dopant whose valence differs from the replaced atom's began with a moment, and unless one is given lost it, or was lower without it. A hybrid's own relaxation, which wasn't run, might trap a carrier that this leaves free.", "site": "Sb site, beside 4 Al", "point_group": "-43m", "keeps_the_site's_symmetry": true, "dopant's_move_ang": 0.0, "bonds_ang": ["Al 2.046", "Al 2.046", "Al 2.046", "Al 2.046"], "the_replaced_atom's_bonds_ang": ["Al 2.667", "Al 2.667", "Al 2.667", "Al 2.667"], "atoms_near_the_dopant_ang": ["C 0.000 0.000 0.000", "Al -1.181 1.182 1.182", "Al -1.181 -1.182 -1.182", "Al 1.182 1.181 -1.182", "Al 1.182 -1.182 1.181", "Sb 2.967 2.967 -0.030", "Sb -2.967 -2.967 -0.030", "Sb 2.967 -0.030 2.967", "Sb 0.030 -2.967 2.967", "Sb -2.967 -0.030 -2.967", "Sb 0.030 2.967 -2.967", "Sb -0.030 2.967 2.967", "Sb -2.967 0.030 2.967", "Sb -2.967 2.967 0.030", "Sb -0.030 -2.967 -2.967", "Sb 2.967 0.030 -2.967", "Sb 2.967 -2.967 0.030"]}, "lattice_strain": {"method": "r²SCAN in VASP 6.6.1 (our patched build): the doped cell's stress, less the undoped cell's and corrected for the plane waves' cutoff and the forces left on its atoms, over the host's stiffness. This is the strain that would free the cell, to first order, averaged over the dopant's orientations. It includes the free carriers' own effect. The bands below are at the undoped lattice, and the gap's further change is the undoped host's under this strain, in r²SCAN.", "known_error": "Against measured lattices, for 17 dopants in Si, Ge, diamond, GaAs, GaSb and two oxides, the median error in the strain over the dopants' density was 0.25 Å³, or 9%, with every sign right, which passed our check. In those oxides, Nb's in SrTiO₃ was 1% too large, and Sn's in In₂O₃ 37% too small. It has no layered host.", "mean_linear_strain_percent": -0.449, "linear_strain_over_the_dopants'_density_ang3": -16.76, "gap's_further_change_eV": -0.019}, "bands": {"method": "Each method is a self-consistent run in VASP 6.6.1 (our patched build) on the structure above, with a Gaussian smearing of 0.08 eV and no spin–orbit coupling. Our own script unfolds its orbitals by projecting them on the host's Bloch states. A doped cell's band edge is where most of the weight of the host's edge state has gone, so the dopant's own states may lie in the gap beyond it. Where the dopant splits degenerate states, an edge or valley is the mean of those that fold onto one k-point of the cell. Changes are from the same cell with no dopant, and an edge's own shift is against the mean potential at the cores of the host's atoms beyond the dopant's neighbours. A share on an atom is that of the weight within all the atoms' spheres. Carriers count as free where over half of their orbital (or 35%, if that gives a whole number of them) lies on the host's few states nearest the edge, or nearly all on its nearest dozen, and the edge itself holds some. Two filled orbitals that share one such state evenly count as one. The plane waves reach 430 eV, with the PAW files Al_GW, C_GW and Sb_GW. The undoped host's Fermi surface for that many carriers comes from fine k-meshes of its primitive cell, in the same method, at 0 K, and gives the rigid bands' values. The unfolded band's shift and slope at 4 pairs of k-points then give the values with the dopant, and those with the same carriers in a uniform background in its place. Those points lie away from the array's Bragg planes, on HSE06's surface for the nearest of 0.5, 1, 2 or 3 carriers in the cell. An ordered array also slows an orbital just by mixing in the host's states that it folds nearby, as a random alloy wouldn't. So the slope is divided by that which the same mixture of up to 14 of the nearest would have in the rigid bands. The Fermi level and the edges keep the array's repulsion between those states, except among nearly level ones, whose mean is taken. The optical mass is ne²/ε₀ωp², with ωp unscreened, so a measured plasma edge lies lower by about √ε∞. It has no enhancement by phonons. None of these functionals has the carriers' dynamical screening, which narrows a real doped crystal's gap, and only the hybrid has part of their exchange. The array folds host states near the valence edge onto each other, and the dopant's self-consistent potential mixes them. The scattering potential is the root-mean-square matrix element between those that first become nearly level, about 0.16 eV from the edge and 0.44 Å⁻¹ apart, times the cell's volume. Where a second band is nearly level at the same wavevector, the mean includes the element with it too, which may be zero by symmetry. In the Born approximation the rate of scattering between them goes as its square. It isn't a mobility, and says nothing of scattering between other states. It's left out where the dopant mixes them strongly with further levels.", "known_error": "The masses missed our check against measured plasma energies: for 10 pairs of host and dopant, HSE06's median error was 32%, and the meta-GGAs' 19 to 34%. In HSE06, Mo in In₂O₃ got no mass, and counts as a miss. P in Ge was within 1%, Sn in In₂O₃ about 10% too light, C in GaAs 45% too heavy, and Nb in SrTiO₃ 65% too light. Two labs' masses for Al in ZnO themselves differ by a factor of 1.8. The rise of the absorption edge, or of the Fermi level over the valence edge, missed our check: for 10 donors in oxides and GaN, HSE06's was always above the measured one, by a median of 0.24 eV, or 82%, and the meta-GGAs' by 0.23 to 0.29 eV. It had the right order in 39 of the 41 pairs of one lab's samples that differ by over 0.05 eV. The gap's narrowing by carriers missed our check: for Si in β-Ga₂O₃ and Zn in GaAs, HSE06 gave only about 12% of that inferred from measurements, and the meta-GGAs about 5%. In our tests on F in ZnO and Al in Si, a cutoff of 620 eV with finer grids moved the meta-GGAs' change of gap, Fermi level and mass by at most 1%. For Al in 54 atoms of Si, a finer k-mesh moved HSE06's by 3%, 1% and under 1%. The array's shape matters. For 147 dopants in two shapes of cell, scaled to one concentration, r²SCAN's change of gap differed by a median of 0.012 eV (28% of it), and for one in ten by over 0.04 eV, or more than its own size. Between two shapes of cell, for 120 donors and acceptors in r²SCAN, the dopant's effect on the Fermi level differed by a median of 0.006 eV (2% of its depth), and for one in ten by over 0.04 eV (9%). Its effect on the mass differed by under 4% of the mass for nine in ten.", "r²SCAN, a meta-GGA": {"k_mesh": "5×5×5, through Γ", "spin": "It was run without spin.", "outcome": "Each dopant gives 1 free hole to the host's valence band, or 2.7×10²⁰ cm⁻³.", "undoped_gap_eV": 1.469, "gap_change_eV": -0.037, "conduction_edge": {"shift_eV": -0.012, "weight_kept_percent": 75, "on_the_dopant_percent": 3.7, "split_between": [{"shift_eV": -0.026, "weight_percent": 71}, {"shift_eV": 0.084, "weight_percent": 23}]}, "valence_edge": {"shift_eV": 0.025, "weight_kept_percent": 98, "on_the_dopant_percent": 0.4}, "next_valleys": [{"band": "conduction", "at": "L", "from_the_edge_when_undoped_eV": 0.229, "change_eV": 0.048}, {"band": "conduction", "at": "Γ", "from_the_edge_when_undoped_eV": 0.626, "change_eV": 0.077}], "free_holes": {"with_the_dopant": {"fermi_level_below_the_valence_edge_eV": 0.101, "fermi_level_below_the_conduction_edge_eV": 1.532, "optical_mass_in_electron_masses": 0.399, "unscreened_plasma_energy_eV": 0.962}, "undoped_in_a_uniform_background": {"gap_change_eV": 0.009, "fermi_level_below_the_valence_edge_eV": 0.11, "optical_mass_in_electron_masses": 0.391, "unscreened_plasma_energy_eV": 0.972}, "undoped_with_rigid_bands": {"fermi_level_below_the_valence_edge_eV": 0.11, "optical_mass_in_electron_masses": 0.39, "unscreened_plasma_energy_eV": 0.973, "states_at_the_fermi_level_per_eV_cm3": 3.7e+21}, "rigid_bands'_change_with_spin_orbit_coupling": {"fermi_level's_depth_eV": 0.101, "optical_mass_percent": 20}}, "band_at_the_fermi_surface": {"slope_over_the_undoped_band's": 0.98, "at_each_pair_of_k_points": [0.97, 0.98, 0.98, 0.98], "with_only_the_seven_nearest_put_down_to_the_array": 0.98, "with_the_array's_own_slowing": 0.95, "weight_kept_percent": 95, "on_the_dopant_percent": 0.4, "on_the_replaced_atom_when_undoped_percent": 1.4}, "scattering_potential_for_holes_eV_ang3": 13.0}, "TASK, a meta-GGA made for band gaps": {"k_mesh": "5×5×5, through Γ", "spin": "It was run without spin.", "outcome": "Each dopant gives 1 free hole to the host's valence band, or 2.7×10²⁰ cm⁻³.", "undoped_gap_eV": 2.083, "gap_change_eV": -0.035, "conduction_edge": {"shift_eV": -0.005, "weight_kept_percent": 86, "on_the_dopant_percent": 2.6, "split_between": [{"shift_eV": -0.027, "weight_percent": 79}, {"shift_eV": 0.107, "weight_percent": 11}]}, "valence_edge": {"shift_eV": 0.031, "weight_kept_percent": 98, "on_the_dopant_percent": 0.4}, "next_valleys": [{"band": "conduction", "at": "L", "from_the_edge_when_undoped_eV": 0.373, "change_eV": 0.033}, {"band": "conduction", "at": "Γ", "from_the_edge_when_undoped_eV": 0.956, "change_eV": 0.024}], "free_holes": {"with_the_dopant": {"fermi_level_below_the_valence_edge_eV": 0.105, "fermi_level_below_the_conduction_edge_eV": 2.152, "optical_mass_in_electron_masses": 0.394, "unscreened_plasma_energy_eV": 0.968}, "undoped_in_a_uniform_background": {"gap_change_eV": 0.01, "fermi_level_below_the_valence_edge_eV": 0.115, "optical_mass_in_electron_masses": 0.385, "unscreened_plasma_energy_eV": 0.979}, "undoped_with_rigid_bands": {"fermi_level_below_the_valence_edge_eV": 0.115, "optical_mass_in_electron_masses": 0.385, "unscreened_plasma_energy_eV": 0.979, "states_at_the_fermi_level_per_eV_cm3": 3.5e+21}}, "band_at_the_fermi_surface": {"slope_over_the_undoped_band's": 0.98, "at_each_pair_of_k_points": [0.97, 0.98, 0.98, 0.98], "with_only_the_seven_nearest_put_down_to_the_array": 0.97, "with_the_array's_own_slowing": 0.94, "weight_kept_percent": 95, "on_the_dopant_percent": 0.4, "on_the_replaced_atom_when_undoped_percent": 1.4}, "scattering_potential_for_holes_eV_ang3": 12.0}, "LAK, a meta-GGA made for gaps and bonding": {"k_mesh": "5×5×5, through Γ", "spin": "It was run without spin.", "outcome": "Each dopant gives 1 free hole to the host's valence band, or 2.7×10²⁰ cm⁻³.", "undoped_gap_eV": 1.644, "gap_change_eV": -0.044, "conduction_edge": {"shift_eV": -0.015, "weight_kept_percent": 69, "on_the_dopant_percent": 3.8, "split_between": [{"shift_eV": -0.021, "weight_percent": 67}, {"shift_eV": 0.084, "weight_percent": 29}]}, "valence_edge": {"shift_eV": 0.028, "weight_kept_percent": 98, "on_the_dopant_percent": 0.5}, "next_valleys": [{"band": "conduction", "at": "L", "from_the_edge_when_undoped_eV": 0.216, "change_eV": 0.054}, {"band": "conduction", "at": "Γ", "from_the_edge_when_undoped_eV": 0.706, "change_eV": 0.053}], "free_holes": {"with_the_dopant": {"fermi_level_below_the_valence_edge_eV": 0.105, "fermi_level_below_the_conduction_edge_eV": 1.706, "optical_mass_in_electron_masses": 0.405, "unscreened_plasma_energy_eV": 0.955}, "undoped_in_a_uniform_background": {"gap_change_eV": 0.007, "fermi_level_below_the_valence_edge_eV": 0.115, "optical_mass_in_electron_masses": 0.396, "unscreened_plasma_energy_eV": 0.966}, "undoped_with_rigid_bands": {"fermi_level_below_the_valence_edge_eV": 0.115, "optical_mass_in_electron_masses": 0.395, "unscreened_plasma_energy_eV": 0.966, "states_at_the_fermi_level_per_eV_cm3": 3.6e+21}}, "band_at_the_fermi_surface": {"slope_over_the_undoped_band's": 0.98, "at_each_pair_of_k_points": [0.97, 0.98, 0.98, 0.98], "with_only_the_seven_nearest_put_down_to_the_array": 0.97, "with_the_array's_own_slowing": 0.94, "weight_kept_percent": 95, "on_the_dopant_percent": 0.4, "on_the_replaced_atom_when_undoped_percent": 1.3}, "scattering_potential_for_holes_eV_ang3": 13.0}, "no_result": {"HSE06": "It wasn't run in this cell."}, "agreement": "The methods agree on the number of free carriers. At the undoped lattice the gap narrows in r²SCAN, TASK and LAK. Against the rigid bands', the optical mass changes by no more than 8% in r²SCAN, TASK and LAK."}, "run_times": ["PBEsol relaxation of a doped cell in VASP, 6 runs (64 atoms): 345 to 764 s each on 8 vCPUs (AMD EPYC).", "r²SCAN relaxation of a doped cell in VASP, 3 runs (64 to 128 atoms): 596 to 3,681 s each on 32 vCPUs (AMD EPYC, Intel Xeon).", "r²SCAN bands of the doped cell in VASP (128 atoms): 7,010 s on 32 vCPUs (AMD EPYC).", "r²SCAN stress of the doped cell in VASP (128 atoms): 14,934 s on 32 vCPUs (Intel Xeon).", "r²SCAN stress of the undoped cell in VASP (128 atoms): 3,991 s on 32 vCPUs (AMD EPYC).", "r²SCAN bands of the undoped cell in VASP (128 atoms): 4,059 s on 32 vCPUs (Intel Xeon).", "r²SCAN bands of the undoped cell with carriers in a uniform background in VASP (128 atoms): 3,589 s on 32 vCPUs (AMD EPYC).", "TASK bands of the doped cell in VASP (128 atoms): 4,538 s on 32 vCPUs (AMD EPYC).", "TASK bands of the undoped cell in VASP (128 atoms): 5,521 s on 32 vCPUs (AMD EPYC).", "TASK bands of the undoped cell with carriers in a uniform background in VASP (128 atoms): 2,910 s on 32 vCPUs (AMD EPYC).", "LAK bands of the doped cell in VASP (128 atoms): 3,878 s on 32 vCPUs (AMD EPYC).", "LAK bands of the undoped cell in VASP (128 atoms): 4,993 s on 32 vCPUs (AMD EPYC).", "LAK bands of the undoped cell with carriers in a uniform background in VASP (128 atoms): 5,617 s on 32 vCPUs (AMD EPYC)."]}